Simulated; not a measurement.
{"material": "amorphous Tm₀.₉Zn₀.₁O₁.₄₅ on Ge", "family": "amorphous insulators on silicon, germanium and other cubic channels", "design": {"channel": "Ge", "host": "Tm", "guest": "Zn", "share": 0.1, "nitrogen": 0}, "what": "one cell of amorphous Tm₀.₉Zn₀.₁O₁.₄₅", "formula": "Tm36Zn4O58", "method": "Quenched from the melt with the learned potential PET-MAD, which also gave the vibrations, and relaxed with its cell in r²SCAN (our DFT code). The gap with vibrations is from one snapshot, so its difference from the gap at rest is noisy. A gap is at Γ. It passes over one filled level for every 20 anions, and up to as many empty ones that are spread over fewer than ten atoms. The optical permittivity is from r²SCAN in VASP.", "check_against_measurements": {"summary": "This method failed its check, against internal photoemission from one group on 12 channels and photoemission from seven groups on silicon. Between channels, a change in the insulator's conduction edge over the channel's valence edge was 0.68 eV off (root mean square), where 0.5 was allowed and predicting no change gives 0.70. A change of insulator was 0.69 eV off for electrons, against 0.64, and 0.87 for holes, against 0.92. Without silica, both were about twice as far off as predicting no change. Against internal photoemission, the conduction edges of insulators other than silica lay 0.5 eV too low on silicon, on average, and 0.5 eV too high on germanium. Barriers for holes were 0.7 eV too high on average, and Al₂O₃'s and HfO₂'s on silicon 0.9 to 2.3 eV too high. Nine of the alloy channels weren't compared, SiGe among them. The channel's gap, which the barrier for electrons subtracts, is unchecked, as are the density, the permittivity and the bonds.", "properties": {}}, "known_limit": "Where our DFT code holds a lanthanide's 4f shell in the core, it uses pslibrary's PAW files with an added f projector. That projector was set by agreement with VASP, so a repeat in VASP isn't wholly independent.", "caveats": ["The learned potential treated Tm as Lu. DFT has Tm with its 4f shell in the core, so the edges leave out any 4f levels.", "By our own rule, a cell is partly crystallised if its cations' strongest Bragg peak is over half a perfect crystal's. Glassy ones have 0.15 to 0.4 of it, and some lie between.", "The hybrid's gaps of these glasses can miss those of real films by about 2 eV either way. Silica's is 9.9 eV against a measured 8.9 (Afanas'ev and Stesmans, 2000)."], "quench_ps": 14.1, "partly_crystallised": false, "density_g_cm3": 8.634, "optical_permittivity_zz": 3.757, "gap_ev": {"r2scan": 3.649, "hse06": 4.686, "dielectric_dependent_pbe0": 5.569, "dielectric_dependent_pbe0_with_vibrations": 5.468}, "cations": {"Tm": {"anions_around": 6.139, "median_bond_angstrom": 2.238}, "Zn": {"anions_around": 3.75, "median_bond_angstrom": 1.951}}, "largest_force_left_ev_angstrom": 0.006, "structure_from_learned_potential": {"lattice_angstrom": [[11.139, 0.0, 0.0], [0.0, 11.139, 0.0], [0.0, 0.0, 11.139]], "sites_fractional": [["Tm", 0.9671, 0.4525, 0.8092], ["Tm", 0.3462, 0.3162, 0.2004], ["Tm", 0.8686, 0.6021, 0.2257], ["Tm", 0.9786, 0.8508, 0.7958], ["Tm", 0.4884, 0.0702, 0.2475], ["O", 0.2931, 0.5902, 0.6694], ["O", 0.4998, 0.8412, 0.8436], ["Tm", 0.6463, 0.3737, 0.2741], ["O", 0.31, 0.5131, 0.1571], ["O", 0.0917, 0.5672, 0.5036], ["O", 0.7387, 0.258, 0.3978], ["O", 0.8379, 0.9518, 0.1971], ["O", 0.329, 0.6561, 0.929], ["Tm", 0.0113, 0.1587, 0.8346], ["O", 0.5521, 0.7566, 0.3657], ["O", 0.6517, 0.9554, 0.6288], ["O", 0.4034, 0.1579, 0.0915], ["O", 0.2895, 0.9361, 0.9677], ["Tm", 0.5299, 0.9018, 0.4916], ["O", 0.9139, 0.2149, 0.1805], ["Tm", 0.8302, 0.0935, 0.0683], ["O", 0.3995, 0.8149, 0.6093], ["Tm", 0.1684, 0.637, 0.0796], ["O", 0.4778, 0.2435, 0.333], ["Tm", 0.1225, 0.3557, 0.5472], ["O", 0.9448, 0.0494, 0.4172], ["Tm", 0.3249, 0.9524, 0.7778], ["Tm", 0.6521, 0.6195, 0.4542], ["O", 0.8053, 0.5388, 0.8751], ["O", 0.9744, 0.0256, 0.7127], ["O", 0.5245, 0.5012, 0.3562], ["O", 0.5337, 0.9201, 0.1353], ["O", 0.1022, 0.5057, 0.937], ["Zn", 0.7798, 0.0957, 0.3888], ["O", 0.0319, 0.7465, 0.2391], ["Tm", 0.5243, 0.2266, 0.9511], ["Tm", 0.9459, 0.8625, 0.3753], ["Zn", 0.7504, 0.3944, 0.977], ["O", 0.3839, 0.3546, 0.8923], ["O", 0.6722, 0.0975, 0.9673], ["Tm", 0.0624, 0.1739, 0.2978], ["O", 0.546, 0.6639, 0.0914], ["O", 0.2649, 0.3716, 0.378], ["O", 0.0703, 0.7586, 0.9553], ["Tm", 0.9787, 0.8607, 0.0911], ["Tm", 0.2271, 0.7317, 0.5495], ["Tm", 0.2373, 0.9129, 0.2866], ["Tm", 0.4209, 0.8158, 0.0231], ["O", 0.089, 0.3112, 0.7288], ["O", 0.5305, 0.3692, 0.1089], ["Tm", 0.7086, 0.69, 0.9404], ["O", 0.0974, 0.9896, 0.1803], ["O", 0.9345, 0.8225, 0.5747], ["O", 0.1693, 0.8298, 0.721], ["O", 0.1884, 0.1351, 0.8782], ["O", 0.57, 0.5831, 0.8532], ["Tm", 0.3908, 0.4761, 0.5039], ["Tm", 0.2249, 0.0923, 0.0587], ["Tm", 0.9188, 0.6226, 0.5715], ["O", 0.9128, 0.2975, 0.9286], ["O", 0.7789, 0.5049, 0.3747], ["O", 0.458, 0.1039, 0.8081], ["O", 0.7786, 0.8371, 0.8301], ["O", 0.9555, 0.0068, 0.9569], ["Tm", 0.1524, 0.5146, 0.3311], ["Tm", 0.0891, 0.0145, 0.5677], ["Tm", 0.9953, 0.363, 0.0918], ["Zn", 0.7703, 0.8352, 0.642], ["O", 0.3053, 0.6265, 0.405], ["O", 0.3193, 0.3223, 0.5941], ["O", 0.2711, 0.071, 0.6345], ["O", 0.2634, 0.1148, 0.2769], ["O", 0.0176, 0.3627, 0.3812], ["O", 0.14, 0.8725, 0.4418], ["O", 0.5388, 0.5394, 0.6054], ["O", 0.1562, 0.2707, 0.1356], ["O", 0.1347, 0.1783, 0.4815], ["Tm", 0.4495, 0.5068, 0.9897], ["Tm", 0.456, 0.6746, 0.7322], ["Tm", 0.173, 0.6452, 0.8157], ["Tm", 0.6828, 0.4789, 0.7284], ["O", 0.6499, 0.3389, 0.853], ["O", 0.7993, 0.7377, 0.3631], ["O", 0.805, 0.7325, 0.0996], ["O", 0.6437, 0.9957, 0.3515], ["O", 0.0404, 0.5268, 0.1782], ["O", 0.9981, 0.637, 0.7383], ["Tm", 0.68, 0.8399, 0.2273], ["Tm", 0.6245, 0.9841, 0.8165], ["O", 0.2992, 0.7674, 0.1759], ["Tm", 0.4313, 0.6426, 0.2552], ["Zn", 0.8579, 0.3651, 0.4546], ["Tm", 0.3264, 0.1696, 0.4609], ["Tm", 0.2995, 0.2423, 0.7667], ["O", 0.7937, 0.4418, 0.134], ["O", 0.8651, 0.4367, 0.6277], ["O", 0.7334, 0.6639, 0.6231], ["O", 0.3939, 0.9852, 0.3959]]}, "structure_after_r2scan": {"lattice_angstrom": [[11.111, -0.052, 0.263], [-0.052, 11.236, -0.284], [0.263, -0.284, 11.215]], "sites_fractional": [["Tm", 0.9669, 0.4488, 0.8178], ["Tm", 0.3518, 0.3171, 0.1962], ["Tm", 0.8665, 0.6084, 0.2257], ["Tm", 0.9775, 0.8545, 0.8003], ["Tm", 0.4844, 0.0691, 0.2395], ["O", 0.2944, 0.5953, 0.6677], ["O", 0.4935, 0.8423, 0.8399], ["Tm", 0.6452, 0.3719, 0.2718], ["O", 0.3071, 0.5141, 0.1603], ["O", 0.0989, 0.5608, 0.508], ["O", 0.739, 0.2568, 0.3851], ["O", 0.8211, 0.9698, 0.1862], ["O", 0.3262, 0.6519, 0.934], ["Tm", 0.0174, 0.1557, 0.8386], ["O", 0.5485, 0.7604, 0.3678], ["O", 0.6523, 0.939, 0.6256], ["O", 0.4076, 0.1578, 0.0853], ["O", 0.2917, 0.9327, 0.9713], ["Tm", 0.5215, 0.9109, 0.49], ["O", 0.918, 0.2151, 0.1816], ["Tm", 0.8249, 0.104, 0.0615], ["O", 0.3976, 0.8153, 0.6112], ["Tm", 0.1633, 0.6427, 0.0883], ["O", 0.4845, 0.2476, 0.3216], ["Tm", 0.115, 0.3553, 0.5523], ["O", 0.943, 0.0426, 0.4121], ["Tm", 0.3215, 0.9569, 0.7807], ["Tm", 0.653, 0.6261, 0.4562], ["O", 0.8005, 0.5354, 0.8775], ["O", 0.9766, 0.0235, 0.7143], ["O", 0.5294, 0.5077, 0.3544], ["O", 0.5399, 0.9193, 0.1263], ["O", 0.0953, 0.5106, 0.9439], ["Zn", 0.7819, 0.0927, 0.3654], ["O", 0.0298, 0.7578, 0.2365], ["Tm", 0.5249, 0.2276, 0.9432], ["Tm", 0.9455, 0.855, 0.3956], ["Zn", 0.7465, 0.3968, 0.9803], ["O", 0.3843, 0.3506, 0.8913], ["O", 0.6722, 0.1034, 0.9569], ["Tm", 0.062, 0.1715, 0.2965], ["O", 0.5466, 0.6664, 0.0878], ["O", 0.27, 0.3657, 0.3797], ["O", 0.0683, 0.763, 0.9608], ["Tm", 0.9727, 0.8702, 0.0969], ["Tm", 0.2267, 0.732, 0.5531], ["Tm", 0.2309, 0.9151, 0.2854], ["Tm", 0.4202, 0.8135, 0.0214], ["O", 0.0946, 0.3049, 0.736], ["O", 0.5313, 0.3746, 0.1034], ["Tm", 0.7075, 0.6894, 0.9448], ["O", 0.0987, 0.9956, 0.1795], ["O", 0.9366, 0.809, 0.5837], ["O", 0.167, 0.83, 0.7271], ["O", 0.1965, 0.1223, 0.8716], ["O", 0.568, 0.5869, 0.8487], ["Tm", 0.388, 0.4797, 0.5057], ["Tm", 0.2275, 0.0924, 0.0571], ["Tm", 0.9246, 0.6093, 0.5815], ["O", 0.9122, 0.2947, 0.9363], ["O", 0.7876, 0.5102, 0.3819], ["O", 0.4618, 0.1006, 0.8015], ["O", 0.7744, 0.8349, 0.8329], ["O", 0.9575, 0.0065, 0.9562], ["Tm", 0.1579, 0.5031, 0.3308], ["Tm", 0.0983, 0.0197, 0.5693], ["Tm", 0.9977, 0.3633, 0.0979], ["Zn", 0.7677, 0.8217, 0.6487], ["O", 0.3066, 0.6221, 0.4064], ["O", 0.3149, 0.3262, 0.5933], ["O", 0.276, 0.0742, 0.6298], ["O", 0.269, 0.1167, 0.2696], ["O", 0.0224, 0.3574, 0.3822], ["O", 0.1414, 0.8692, 0.4468], ["O", 0.5396, 0.535, 0.604], ["O", 0.1595, 0.2735, 0.1376], ["O", 0.1331, 0.1779, 0.4798], ["Tm", 0.4478, 0.5066, 0.9855], ["Tm", 0.4581, 0.6764, 0.7299], ["Tm", 0.1707, 0.6501, 0.823], ["Tm", 0.6822, 0.4764, 0.726], ["O", 0.6506, 0.3437, 0.8519], ["O", 0.7911, 0.7456, 0.3593], ["O", 0.8065, 0.7352, 0.1013], ["O", 0.6328, 0.0013, 0.35], ["O", 0.04, 0.5292, 0.19], ["O", 1.0, 0.6285, 0.7459], ["Tm", 0.6766, 0.8435, 0.2262], ["Tm", 0.6231, 0.979, 0.8136], ["O", 0.3019, 0.7671, 0.1801], ["Tm", 0.4329, 0.6428, 0.2562], ["Zn", 0.857, 0.3638, 0.4449], ["Tm", 0.3264, 0.1771, 0.4533], ["Tm", 0.2986, 0.2425, 0.7608], ["O", 0.794, 0.4433, 0.1373], ["O", 0.8788, 0.426, 0.6302], ["O", 0.7358, 0.651, 0.6281], ["O", 0.3862, 0.9879, 0.3907]]}, "run_times": ["r²SCAN and HSE06 on the channel's crystal in our DFT code (8 atoms): 44 s on 16 vCPUs (Intel Xeon).", "melt, quench and vibrations of the glass with PET-MAD, 6 runs (98 atoms): 1,172 to 2,228 s each on 4 vCPUs (AMD EPYC, Intel Xeon).", "r²SCAN relaxation of the glass in our DFT code, 6 runs (98 atoms): 175 to 570 s each on 16 vCPUs (AMD EPYC, Intel Xeon).", "levels of the glass in our DFT code, once with HSE06 and twice with dielectric-dependent PBE0, 6 runs (98 atoms): 226 to 388 s each on 16 vCPUs (AMD EPYC, Intel Xeon).", "melt and quench of the insulator on the channel with PET-MAD, 10 runs (229 atoms): 565 to 1,165 s each on 16 vCPUs (AMD EPYC, Intel Xeon).", "r²SCAN relaxation of the stack in our DFT code, 10 runs (229 atoms): 271 to 561 s each on 16 vCPUs (AMD EPYC, Intel Xeon)."]}